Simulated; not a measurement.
{"formula": "MnIr5Al6", "space_group": "Cmmm", "property": "plasma frequency and Fermi velocity", "method": {"name": "r²SCAN", "program": "The DFT code and BoltzTraP2 26.3.1", "known_error": "In our tests on 28 metals, its plasma frequencies missed the measured ones by 13% in the median and were mostly too high, most of all in the magnets Fe and FeSn, at 1.7 and 2.6 times the measured."}, "notes": ["BoltzTraP2 interpolated the bands from 335 irreducible k-points. The sums over the Fermi surface are at 300 K, without spin–orbit coupling. The plasma frequency is Drude's, unscreened. All electrons are taken to have one mean free path λ, which isn't calculated. Correlations that make electrons heavier are left out.", "These are the figures of the magnetic order that is given, and can change much with that order.", "The remaining notes are on the crystal's structure and ground state.", "r²SCAN can give a metal moments that are too large, or that the real one lacks, and can choose the wrong order."], "structure": {"cell": {"a": 4.241, "b": 12.605, "c": 5.941}, "sites": [["Mn", "2a", 0, 0, 0], ["Ir", "2d", 0, 0, 0.5], ["Ir", "4i", 0, 0.3348, 0], ["Ir", "4j", 0, 0.3318, 0.5], ["Al", "4l", 0, 0.5, 0.2468], ["Al", "8n", 0, 0.1639, 0.2447]], "relaxed_in": "r²SCAN", "starting_structure": "a calculated one from the Alexandria database"}, "values": {"plasma_frequency_eV": 2.99, "rms_fermi_velocity_1e5_m_per_s": 4.82, "resistivity_times_mean_free_path_1e-16_ohm_m2": 29.7, "lowest_plasma_frequency_eV": 2.42, "highest_plasma_frequency_eV": 3.72, "resistivity_times_mean_free_path_along_best_axis_1e-16_ohm_m2": 20.7, "resistivity_times_mean_free_path_along_worst_axis_1e-16_ohm_m2": 45.0}, "ground_state": {"method": "r²SCAN", "program": "dft", "energy_above_hull_meV_per_atom": 41, "magnetic_order": "antiferromagnetic"}, "notes_on_the_results": {"notes": ["The plasma frequency is 3.72 eV along a, 2.66 along b and 2.42 along c, with a root mean square of 2.99. On their own k-mesh, these sums have 0.19 states per eV and atom at the Fermi level.", "The resistivity times λ is 20.7 × 10⁻¹⁶ Ω m² along a, 33.0 along b and 45.0 along c, with a harmonic mean of 29.7."]}, "run_times": {"this_property": ["r²SCAN single point with band energies, 5 runs (24 atoms, 288 k-points, spin-polarised): from 60 s (bands at 54 k-points) to 2.3 min (bands at 320 k-points) on 16 vCPUs (AMD EPYC), summing to 7.6 min.", "BoltzTraP2, band interpolation and Boltzmann transport, 3 runs (24 atoms, 18 bands): from 5 s (54 irreducible k-points) to 8 s (335 irreducible k-points) on 4 vCPUs (AMD EPYC), summing to 19 s.", "Together these used 2.1 vCPU-hours."]}}